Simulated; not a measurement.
{"series": "Al(CH3CH(CH2)CH3)2Cl* (CH3CH(CH2)CH3 is isobutyl, C4H9), on the clean faces of conductors", "what_changes": "the face", "about": "These values are gathered from the members' own records, and the series may have further members that aren't given here. A pair of members is compared in the methods that have both. The methods disagree on it if two put it in opposite orders, each by more than any stated margin, and it's otherwise too close to tell if one is within that margin. Signs are counted likewise. A percentage is null where the mean size is within the margin. Agreement between methods doesn't show that they're right.", "quantities": [{"quantity": "the energy of Al(CH3CH(CH2)CH3)2Cl(g) → Al(CH3CH(CH2)CH3)2Cl*, in eV", "methods_and_checks": ["Plane-wave PAW DFT. rev-vdW-DF2 made the structures and vibrations, from starts that learned potentials proposed, and r²SCAN+rVV10, optB88-vdW and RPBE are single points on those structures. optB88-vdW is close kin to rev-vdW-DF2, so their agreement shows little, and RPBE has no dispersion, so it binds large fragments too weakly. A star marks what is adsorbed. Each fragment is alone in its cell on a clean face, where a film that grows is crowded and rough. Energies are electronic, with no zero-point energy unless they say so. Against 9 binding energies of H, O and small molecules on Ru, Rh and Ir, derived from measurements, the mean absolute error was 0.33 eV (29% of the mean size) in rev-vdW-DF2, 0.49 (43%) in r²SCAN+rVV10, 0.33 (29%) in optB88-vdW and 0.29 (25%) in RPBE. In rev-vdW-DF2, all of them were too strong. RPBE's error is mostly that of NH₃ and two alkanes, which it binds too weakly or not at all. In rev-vdW-DF2, 7 differences between them of over 0.2 eV (0.61 on average) were 25% off, and 100% had the right sign. So rev-vdW-DF2 missed our pass mark (0.2 eV and 25%, with differences under 50% off and 85% right in sign). Trends between faces are barely tested. No measured case had a halogen, a precursor or a large ligand, or was on Mo or a compound. In all 26 whole reactions that were checked against tabulated enthalpies (of metal halides, carbonyls and RuO₄), all four methods put the way from the gaseous precursor to the film too far uphill, by a mean 1.6 to 1.9 eV a molecule (47% to 57% of the mean size). Their spread doesn't show this error, and how it's shared among the steps is unknown."], "members": [{"member": "Al₃Sc(111)", "rev-vdW-DF2": -1.91, "r²SCAN+rVV10": -1.96, "optB88-vdW": -2.01, "RPBE": -0.29}, {"member": "Al₃Ta(110)", "note": "It has a pose 0.11 eV lower in rev-vdW-DF2 that counts as broken, though its Al–C distance is only 2.76 Å, so its energy depends on where a bond is taken to end. In DFT 2 of its 4 starts didn't stay whole, and the lowest of those became Al(CH3CH(CH2)CH3)Cl* + CH3CH(CH2)CH3*, so this minimum may be a high and short-lived one, whose energy is no guide to how strongly the face binds it.", "rev-vdW-DF2": -1.76, "r²SCAN+rVV10": -1.89, "optB88-vdW": -1.78, "RPBE": -0.24}, {"member": "Al₃Ti(110)", "note": "In DFT 2 of its 4 starts didn't stay whole, and the lowest of those became Al(CH3CH(CH2)CH3)Cl* + CH3CH(CH2)CH3*, so this minimum may be a high and short-lived one, whose energy is no guide to how strongly the face binds it.", "rev-vdW-DF2": -1.46, "r²SCAN+rVV10": -1.57, "optB88-vdW": -1.49, "RPBE": 0.02}, {"member": "CoAl(110)", "note": "In DFT 1 of its 4 starts didn't stay whole, and the lowest of those became Al(CH3CH(CH2)CH3)2* + Cl*, so this minimum may be a high and short-lived one, whose energy is no guide to how strongly the face binds it.", "rev-vdW-DF2": -2.08, "r²SCAN+rVV10": -2.32, "optB88-vdW": -2.11, "RPBE": -0.2}, {"member": "D0₂₃-ZrAl₃(110)", "note": "In DFT 5 of its 6 starts didn't stay whole, and the lowest of those became Al(CH3CH(CH2)CH3)Cl* + CH3CH(CH2)CH3*, so this minimum may be a high and short-lived one, whose energy is no guide to how strongly the face binds it.", "rev-vdW-DF2": -1.65, "r²SCAN+rVV10": -1.77, "optB88-vdW": -1.67, "RPBE": -0.16}, {"member": "IrAl(110)", "rev-vdW-DF2": -2.25, "r²SCAN+rVV10": -2.62, "optB88-vdW": -2.26, "RPBE": -0.22}, {"member": "NiAl(100)", "rev-vdW-DF2": -2.26, "r²SCAN+rVV10": -2.41, "optB88-vdW": -2.41, "RPBE": -0.72}, {"member": "NiAl(110)", "rev-vdW-DF2": -1.54, "r²SCAN+rVV10": -1.66, "optB88-vdW": -1.66, "RPBE": 0.09}, {"member": "Ni₂Al₃(10-11)", "rev-vdW-DF2": -1.98, "r²SCAN+rVV10": -2.07, "optB88-vdW": -2.12, "RPBE": -0.48}, {"member": "RhAl(110)", "rev-vdW-DF2": -2.11, "r²SCAN+rVV10": -2.42, "optB88-vdW": -2.16, "RPBE": -0.15}, {"member": "RuAl(100)", "rev-vdW-DF2": -2.04, "r²SCAN+rVV10": -2.17, "optB88-vdW": -2.12, "RPBE": -0.46}, {"member": "RuAl(110)", "rev-vdW-DF2": -2.61, "r²SCAN+rVV10": -2.96, "optB88-vdW": -2.6, "RPBE": -0.54}, {"member": "γ-TiAl(110)", "note": "In DFT 1 of its 4 starts didn't stay whole, and the lowest of those became Al(CH3CH(CH2)CH3)Cl* + CH3CH(CH2)CH3*, so this minimum may be a high and short-lived one, whose energy is no guide to how strongly the face binds it.", "rev-vdW-DF2": -1.53, "r²SCAN+rVV10": -1.67, "optB88-vdW": -1.57, "RPBE": -0.1}, {"member": "η₂-CuAl(001)", "rev-vdW-DF2": -1.96, "r²SCAN+rVV10": -2.08, "optB88-vdW": -2.13, "RPBE": -0.33}, {"member": "θ-CuAl₂(001)", "rev-vdW-DF2": -1.62, "r²SCAN+rVV10": -1.67, "optB88-vdW": -1.76, "RPBE": -0.29}, {"member": "θ-CuAl₂(101)", "rev-vdW-DF2": -1.54, "r²SCAN+rVV10": -1.74, "optB88-vdW": -1.66, "RPBE": -0.22}], "agreement": {"margin": 0.05, "all methods but RPBE": {"on_each_member's_sign": {"agree": 16, "disagree": 0}, "on_each_pair's_order": {"agree": 97, "disagree": 3, "too_close_to_tell": 20}}, "all methods": {"on_each_member's_sign": {"agree": 14, "disagree": 1, "too_close_to_tell": 1}, "on_each_pair's_order": {"agree": 72, "disagree": 24, "too_close_to_tell": 24}}, "r²SCAN+rVV10 against rev-vdW-DF2": {"on_each_member's_sign": {"agree": 16, "disagree": 0}, "on_each_pair's_order": {"agree": 106, "disagree": 1, "too_close_to_tell": 13}, "mean_difference": -0.167, "mean_absolute_difference_as_percent_of_the_mean_size": 8.8, "mean_absolute_difference_in_changes_between_members_as_percent_of_their_mean_size": 28.7}, "optB88-vdW against rev-vdW-DF2": {"on_each_member's_sign": {"agree": 16, "disagree": 0}, "on_each_pair's_order": {"agree": 101, "disagree": 0, "too_close_to_tell": 19}, "mean_difference": -0.0756, "mean_absolute_difference_as_percent_of_the_mean_size": 4.1, "mean_absolute_difference_in_changes_between_members_as_percent_of_their_mean_size": 18.0}, "RPBE against rev-vdW-DF2": {"on_each_member's_sign": {"agree": 14, "disagree": 1, "too_close_to_tell": 1}, "on_each_pair's_order": {"agree": 78, "disagree": 19, "too_close_to_tell": 23}, "mean_difference": 1.63, "mean_absolute_difference_as_percent_of_the_mean_size": 85.8, "mean_absolute_difference_in_changes_between_members_as_percent_of_their_mean_size": 69.7}}}]}